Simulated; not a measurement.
{"formula": "PdSe", "space_group": "P4_2/mbc", "property": "relaxed structure and ground state", "method": {"name": "BEEF-vdW", "program": "VASP 6.6.1", "in_general": "The crystal is relaxed with density functional theory in VASP, a plane-wave PAW code, using BEEF-vdW, a nonlocal van der Waals functional that was trained on molecules, solids and surfaces, with spin. DFT starts from a learned potential's guess (PET-MAD or PET-OMat) where that lies near the starting structure, and from the starting structure too where the guess goes far. A few collinear magnetic orders are tried wherever a moment survives, and the relaxation keeps the starting symmetry unless such an order lowers it. All this is at 0 K, for perfectly ordered crystals, without zero-point energy, spin–orbit coupling or a Hubbard U. VASP gives the energies, forces and stresses, and our own optimiser moves the atoms and the cell, with the stress corrected for the finite cutoff."}, "values": {"volume_Å3_per_atom": 21.14, "density_g_per_cm3": 7.28, "formation_energy_eV_per_atom": -0.296, "band_gap_eV": 0.19, "least_direct_gap_eV": 0.32, "magnetic_order": "none"}, "structure": {"cell": {"a": 11.904, "c": 7.161}, "sites": [["Pd", "8g", 0.1129, 0.6129, 0.25], ["Pd", "8h", 0.0453, 0.1307, 0], ["Pd", "8h", 0.2314, 0.3574, 0], ["Se", "8g", 0.4037, 0.9037, 0.25], ["Se", "16i", 0.1102, 0.8226, 0.2239]], "relaxed_in": "BEEF-vdW", "starting_structure": "a measured one from the Crystallography Open Database", "before_relaxation": {"space_group": "P4_2/mbc", "cell": {"a": 11.565, "c": 6.998}, "sites": [["Pd", "8g", 0.1126, 0.6126, 0.25], ["Pd", "8h", 0.0451, 0.1307, 0], ["Pd", "8h", 0.2318, 0.3578, 0], ["Se", "8g", 0.4033, 0.9033, 0.25], ["Se", "16i", 0.1101, 0.823, 0.2248]]}}, "measured": ["Measured at 153 K: a = 11.565 Å and c = 6.998 Å (Zeitschrift für Kristallographie - New Crystal Structures 216, 485, 2001; COD 8101145). The relaxed volume is 8.4% larger. In the measured cell, the relaxed fractional coordinates put every atom within 0.01 Å of its measured place."], "notes_on_the_results": {"notes": ["Relaxed PdSe: space group P4_2/mbc, 48 atoms in the primitive cell, 21.14 Å³ per atom, 7.28 g/cm³", "Neighbours: Pd1 has 4 Se at 2.50 Å [PdSe₄ square, angles 81 to 94°]. Pd2 has 4 Se (2 at 2.51 and 2 at 2.54 Å) [PdSe₄ square, angles 79 to 102°]. Pd3 has 4 Se (2 at 2.47 and 2 at 2.51 Å) [PdSe₄ square, angles 79 to 94°]. Se1 has 4 Pd (2 at 2.47 and 2 at 2.50 Å). Se2 has 4 Pd (1 at 2.50, 2 at 2.51 and 1 at 2.54 Å). The shortest Pd–Pd distance is 3.29 Å.", "Formation energy: −0.296 eV per atom, from fcc Pd (space group Fm-3m, ferromagnetic in BEEF-vdW, unlike the real metal) and trigonal Se (space group P3_121).", "Magnetism: no moments survive from a start with parallel spins.", "Band gap (BEEF-vdW): 0.19 eV, indirect, from Γ to a point near k = (0.42, 0, 0.5). The least direct gap is 0.32 eV, at a point near k = (0.38, 0, 0.5). Here k is in the reciprocal axes of the conventional cell."]}, "run_times": {"this_calculation": ["The learned potential PET-MAD, first guess at the structure, which DFT may not use (48 atoms): 14 s on 4 vCPUs (AMD EPYC).", "VASP, BEEF-vdW single point, 3 runs (48 atoms): from 11 min (24 k-points) to 20 min (32 k-points) on 32 vCPUs, summing to 47 min.", "The learned potential PET-OMat, finite-difference Hessian to precondition DFT's relaxation (48 atoms): 11 s on 4 vCPUs (Intel Xeon).", "VASP, BEEF-vdW relaxation (48 atoms, 12 k-points, 3 steps): 32 min on 32 vCPUs (AMD EPYC).", "VASP, BEEF-vdW single point with band energies (48 atoms, 24 k-points, bands at 54 k-points): 1.9 h on 32 vCPUs (Intel Xeon).", "Together these used 104 vCPU-hours."]}}